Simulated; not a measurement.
{"formula": "Ba2NiSbO6", "space_group": "Fm-3m", "property": "magnetic moments under pressure", "method": {"name": "r²SCAN+U (U = 2.4 eV on Ni), from cells of slightly less and more volume with the shape and atoms relaxed, at 0 K", "program": "dft", "known_error": "In our tests of r²SCAN on three strongly magnetic metals, the net moment's fall with pressure was within 12% of the measured one in two of them, but three times too small in YFe₂, and in 29 crystals whose d ln m/d ln V was 1 or more, another meta-GGA found no magnetic order in half, and typically differed by a factor of two in the rest."}, "notes": ["The values leave out spin–orbit coupling.", "The remaining notes are on the crystal's structure and ground state.", "r²SCAN+U can choose the wrong magnetic order, or give one to a crystal that really has none."], "caution": "Some of these results are doubtful; see the notes after them.", "values": {"log_moment_slope_with_log_volume": 2.58, "hydrostatic_bulk_modulus_GPa": 105}, "structure": {"cell": {"a": 8.101}, "sites": [["Ba", "8c", 0.25, 0.25, 0.25], ["Ni", "4a", 0, 0, 0], ["Sb", "4b", 0.5, 0.5, 0.5], ["O", "24e", 0.2539, 0, 0]], "relaxed_in": "r²SCAN+U (U = 2.4 eV on Ni)", "starting_structure": "a calculated one from the Open Quantum Materials Database"}, "ground_state": {"method": "r²SCAN+U", "program": "dft", "energy_above_hull_meV_per_atom": 66, "magnetic_order": "ferromagnetic"}, "notes_on_the_results": {"notes": ["With 2% less and more volume (steps of 0.02 in ln V), and the shape and atoms relaxed, in the same magnetic order, the pressure changes by +2.27 and −1.95 GPa, which is a bulk modulus of 105 GPa.", "The integral of the spin density's size, which is 0.23 μB per atom, changes by −5.06% when squeezed and by +5.24% when stretched, so d ln m/d ln V is 2.58. The net moment doesn't change.", "Its elastic constants didn't settle whether the structure is mechanically stable, and these results are for it with its symmetry kept.", "The remaining notes are on the crystal's structure and ground state.", "The crystal comes out as a metal with its U, which suits insulators: a U favours moments, and an order of charges or orbitals that would open a gap can be missed."]}, "run_times": {"this_property": ["r²SCAN+U relaxation in a fixed cell, 3 runs (10 atoms, 9×9×9 k-mesh, spin-polarised, 3 steps): 12 to 16 s each on 16 vCPUs (AMD EPYC), summing to 41 s."]}}